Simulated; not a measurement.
{"formula": "LuRhF6", "space_group": "Fm-3m", "property": "orbital make-up of the electronic states", "method": {"name": "r²SCAN, with Löwdin's projections of the states", "program": "our DFT code", "known_error": "In our tests on 61 crystals, our DFT code and VASP agreed within 0.05 eV on a centre and 1 point on a share nine times in ten, but another choice of orbitals often changes a share by 10 to 60% of itself, and typically moves a centre by 0.1 eV, or by 0.3 for an early metal's d and 0.7 for a metal's p."}, "notes": ["Our DFT code projects the states on free atoms' orbitals, made orthogonal by Löwdin's method, and our own script averages over energy, so counts and shares are approximate.", "A shell's centre is the mean energy of the middle 80% of its filled states, over all its element's atoms, and its marks are the means around their 10% and 90% points. Its count includes its share of the bonds, so a formally empty shell has one too.", "What a shell has below the lowest energy that is counted, as in the 2s bands of N, O and F, is left out, so its count can be short.", "Energies are from the valence-band top, and states are counted down to −12 eV. A shell may have gaps between its marks, so its centre is a mean and needn't be a level. Weight in a distant band can pull a mark far out, and the centre too.", "The shares of the highest filled and the lowest empty state are means over any states that are degenerate with them. Those within 0.3 eV can differ, since a flatter band nearby can outweigh that state.", "The rest of the states lies in shells that aren't named, such as most elements' outer s, or in no orbital, as between the atoms. Most metals' empty p shells aren't projected on, so their neighbours' counts and shares take in part of that weight.", "The d shell of Lu is wide enough to take in part of the neighbours' states, so its weight in the filled states can be too high.", "r²SCAN puts Lu's filled 4f levels too high, so their centre is too shallow.", "These states are calculated without spin–orbit coupling, which would split Lu 4f.", "The remaining notes are on the crystal's structure and ground state.", "In our tests on compounds of Rh, Ir, Pd, Pt or Au with oxygen or a halogen, the gap in r²SCAN was typically 30 to 50% narrower than HSE06's, which may itself be too wide."], "values": {"filled_shells": {"Lu 5d": {"electrons_per_atom": 1.0, "centre_eV": -4.77, "lower_mark_eV": -6.6, "upper_mark_eV": -2.3}, "Lu 4f": {"electrons_per_atom": 14.0, "centre_eV": -2.5, "lower_mark_eV": -3.2, "upper_mark_eV": -2.3}, "Rh 4d": {"electrons_per_atom": 7.0, "centre_eV": -1.77, "lower_mark_eV": -6.2, "upper_mark_eV": 0.0}, "F 2p": {"electrons_per_atom": 5.6, "centre_eV": -4.32, "lower_mark_eV": -6.1, "upper_mark_eV": -2.6}}, "shares_within_0.3_eV_of_the_valence_band_top_percent": {"Rh 4d": 74, "F 2p": 24, "Lu 5d": 1, "the rest": 1}, "shares_within_0.3_eV_of_the_conduction_band_bottom_percent": {"Rh 4d": 68, "F 2p": 21, "Lu 5d": 3, "the rest": 8}, "shares_of_the_highest_filled_state_percent": {"Rh 4d": 72, "F 2p": 27, "the rest": 1}, "shares_of_the_lowest_empty_state_percent": {"Rh 4d": 68, "F 2p": 18, "Lu 5d": 6, "the rest": 9}}, "structure": {"cell": {"a": 8.18}, "sites": [["Lu", "4a", 0, 0, 0], ["Rh", "4b", 0.5, 0.5, 0.5], ["F", "24e", 0.259, 0, 0]], "relaxed_in": "r²SCAN", "starting_structure": "a calculated one from the Alexandria database"}, "ground_state": {"method": "r²SCAN", "program": "our DFT code", "energy_above_hull_meV_per_atom": 72, "magnetic_order": "none"}, "run_times": {"this_property": ["Our DFT code, r²SCAN single point with density of states (8 atoms, 6×6×6 k-mesh, 12×12×12 k-mesh for the density of states): 24 s on 4 vCPUs (Intel Xeon)."]}}